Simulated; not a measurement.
{"series": "Al in place of the Si on the dangling bonds in a stack of SiO₂ on strained Si₀.₇₅Ge₀.₂₅(110)", "what_changes": "the site", "about": "These values are gathered from the members' own records, and the series may have further members that aren't given here. A pair of members is compared in the methods that have both. The methods disagree on it if two put it in opposite orders, each by more than any stated margin, and it's otherwise too close to tell if one is within that margin. Signs are counted likewise. A percentage is null where the mean size is within the margin. Agreement between methods doesn't show that they're right.", "quantities": [{"quantity": "the energy that passivation takes up, in eV, with atoms exchanged with their elements and the Fermi level at mid-gap in Si₀.₇₅Ge₀.₂₅", "methods_and_checks": ["Plane-wave PAW DFT, with waves that fade out about a cutoff of 510 eV and end at 561, the one k-point (¼, ¼, ¼) and 0.01 eV of Gaussian smearing. The meta-GGA r²SCAN and the screened hybrid HSE06 each relaxed all the atoms, at a fixed lattice. The learned potential PET-MAD proposed the forms. Each defect is in its lowest held charge, and a group such as OH is whole unless a note says otherwise. A layer's band edges are calculated apart, in the same functional on a k-mesh, and lined up by the potential at its inner atoms. They are the bulk material's, and lack a thin layer's confinement, though a monolayer's are those of the lone sheet. A crystal's have r²SCAN's shift from spin–orbit coupling, which nothing else has, and a glass's lie in the tails of its bands. Against 10 measured activation energies of H₂'s reaction with dangling bonds and of the H's loss, with zero-point terms, HSE06 was 0.35 eV off on average (16% of their size). That missed our marks, but beat predicting no change between like cases. The others' mean misses were: HISS 0.36 eV (17%), r²SCAN 0.39 eV (18%). At the Si and Ge of a channel, its barriers counted from H₂ in the gas were on average 0.33 eV too low (21%), and its energies to free an H atom 0.48 eV too high (18%). Some of the measured barriers count from H₂ dissolved in the oxide, which could move that first error by 0.1 eV (6%) either way. Those are all in Si, SiGe, SiC or SiO₂, and no other material's, passivant's or step's energy was checked. r²SCAN's anharmonic X–H stretches were on average 2.6% from 12 measured ones, some of them on free surfaces. That failed our check, as it did no better between like cases than predicting no change. Against 10 measured levels of dangling bonds at Si and SiC under SiO₂, HSE06 was 0.58 eV off on average (28% of the gap). That failed our check, as it did no better between like cases than predicting no change. On Si its +1/0 levels were on average 0.31 eV too low (28%), and its 0/−1 levels 0.13 eV too high (12%). On SiC those of a C adatom over a second-layer C, which may not be the measured centre, were 2.01 eV too high (62%). Against 46 measured levels of main-group defects in bulk crystals, placed in the middle of such stacks' channels, HSE06 gave a value for 43, and was 0.13 eV off on average (7% of the gap). That missed our marks, but beat predicting no change between like cases. Against 24 measured levels of transition metals placed likewise, HSE06 was 0.18 eV off on average (13% of the gap). That passed our check. Against 9 measured levels in insulators, which are less surely assigned, HSE06 gave a value for 7, and was 0.54 eV off on average (8% of the insulator's calculated gap), mostly too low. That missed our marks, but beat predicting no change between like cases. Against 36 measured valence offsets at insulators, HSE06 was 0.73 eV off on average (36% of their size), mostly too low. That missed our marks, but beat predicting no change between like cases. HSE06's isotropic hyperfine couplings were a median of 22% from 9 measured ones. That missed our marks, but beat predicting no change between like cases."], "members": [{"member": "a dangling bond on Si, backed by three O, at H127, 4.3 Å into the amorphous SiO₂ from interface 2, strained Si₀.₇₅Ge₀.₂₅(110) under SiO₂", "note": "At mid-gap HSE06 has the charge +1 when bare, and 0 with the passivant. Bare: In r²SCAN the search found a lower electronic state for charge −1, whose energy is given without a relaxation of its own.", "HSE06": -1.6, "HISS": -1.62, "r²SCAN": -1.7}, {"member": "a dangling bond on Si, backed by two O and one Si, at H123, 1.4 Å into the amorphous SiO₂ from interface 1, strained Si₀.₇₅Ge₀.₂₅(110) under SiO₂", "HSE06": -1.51, "HISS": -1.59, "r²SCAN": -1.47}], "agreement": {"margin": 0.05, "all methods": {"on_each_member's_sign": {"agree": 2, "disagree": 0}, "on_each_pair's_order": {"agree": 0, "disagree": 0, "too_close_to_tell": 1}}, "HISS against HSE06": {"on_each_member's_sign": {"agree": 2, "disagree": 0}, "on_each_pair's_order": {"agree": 0, "disagree": 0, "too_close_to_tell": 1}, "mean_difference": -0.05, "mean_absolute_difference_as_percent_of_the_mean_size": 3.2, "mean_absolute_difference_in_changes_between_members_as_percent_of_their_mean_size": 66.7}, "r²SCAN against HSE06": {"on_each_member's_sign": {"agree": 2, "disagree": 0}, "on_each_pair's_order": {"agree": 1, "disagree": 0}, "mean_difference": -0.03, "mean_absolute_difference_as_percent_of_the_mean_size": 4.5, "mean_absolute_difference_in_changes_between_members_as_percent_of_their_mean_size": 155.6}}}]}